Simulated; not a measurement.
{"formula": "Sr3La(CN2)2F5", "space_group": "Cm", "property": "electronic permittivity and Born charges", "method": {"name": "HSE06 perturbation theory, with the ions held, on the structure from r²SCAN", "program": "dft", "known_error": "In our tests of HSE06 on 19 crystals without moments, the electronic permittivity was typically 2% from the measured one, and at worst 35% too low."}, "notes": ["The indices and the reflectance, at normal incidence, hold well below the gap and above the vibrations, and the polarisability is by Clausius and Mossotti's relation. A single permittivity is a mean over directions, and the single index and the reflectance follow from the mean electronic permittivity. The principal indices are listed lowest first, and the birefringence is their spread.", "Tensors have x along a and y in the plane of a and b, and a Born tensor is that of the atom at its site's listed position, with a row for each direction of the field. An element's sites are numbered in the structure's order.", "The structure's stability wasn't tested in HSE06.", "The remaining notes are on the crystal's structure and ground state.", "The gap in r²SCAN is typically 20 to 30% too narrow, by our tests."], "values": {"electronic_permittivity": 2.97, "refractive_index": 1.72, "principal_refractive_indices": [1.633, 1.695, 1.832], "birefringence": 0.199, "reflectance_below_the_gap": 0.07, "electronic_polarisability_Å3_per_formula_unit": 20.4, "electronic_permittivity_tensor": [[2.68, 0, 0.05], [0, 3.36, 0], [0.05, 0, 2.86]], "born_charges_e": [{"site": "Sr1", "mean": 2.55, "tensor": [[2.52, 0, -0.04], [0, 2.69, 0], [-0.24, 0, 2.44]]}, {"site": "Sr2", "mean": 2.53, "tensor": [[2.43, 0.05, 0.05], [0.31, 2.41, 0.01], [-0.01, -0.04, 2.77]]}, {"site": "La", "mean": 4.17, "tensor": [[4.11, 0, -0.07], [0, 4.79, 0], [0.43, 0, 3.61]]}, {"site": "C", "mean": 1.47, "tensor": [[-0.01, -0.51, 0.39], [-0.23, 3.15, -2.37], [0.19, -2.09, 1.27]]}, {"site": "N1", "mean": -2.01, "tensor": [[-1.29, 0.51, -0.17], [0.47, -3.03, 1.25], [-0.08, 1.06, -1.72]]}, {"site": "N2", "mean": -1.96, "tensor": [[-1.17, 0.34, -0.12], [0.24, -2.9, 1.03], [-0.11, 0.95, -1.8]]}, {"site": "F1", "mean": -1.39, "tensor": [[-1.41, 0, 0.15], [0, -1.27, 0], [0.2, 0, -1.49]]}, {"site": "F2", "mean": -1.38, "tensor": [[-1.23, 0, 0], [0, -1.36, 0], [-0.1, 0, -1.56]]}, {"site": "F3", "mean": -1.37, "tensor": [[-1.53, 0, -0.16], [0, -1.35, 0], [-0.11, 0, -1.24]]}, {"site": "F4", "mean": -1.32, "tensor": [[-1.19, 0.1, -0.09], [0.03, -1.38, 0.13], [-0.08, 0.13, -1.39]]}]}, "structure": {"cell": {"a": 6.573, "b": 11.541, "c": 6.548, "beta": 119.81}, "sites": [["Sr", "2a", 0, 0, 0], ["Sr", "4b", 0.1735, 0.3418, 0.3314], ["La", "2a", 0.3319, 0, 0.6646], ["C", "4b", 0.1861, 0.2486, 0.8235], ["N", "4b", 0.1132, 0.3363, 0.7015], ["N", "4b", 0.2604, 0.1604, 0.9427], ["F", "2a", 0.4129, 0, 0.3367], ["F", "2a", 0.6592, 0, 0.0682], ["F", "2a", 0.924, 0, 0.5884], ["F", "4b", 0.061, 0.1383, 0.336]], "relaxed_in": "r²SCAN", "starting_structure": "a calculated one from the Materials Project"}, "ground_state": {"method": "r²SCAN", "program": "dft", "energy_above_hull_meV_per_atom": 0, "magnetic_order": "none"}, "run_times": {"this_property": ["HSE06 single point (15 atoms, 20 k-points): 12 s on 16 vCPUs (Intel Xeon).", "HSE06 DFPT permittivity and Born charges with their ground state (15 atoms, 20 k-points, further k-points of its own for the field's response): 63 s on 16 vCPUs (Intel Xeon).", "Together these used 20 vCPU-minutes."]}}